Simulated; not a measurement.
{"formula": "C4H9N3O2", "space_group": "P2_1/c", "property": "relaxed structure and formation energy", "method": {"name": "r²SCAN+rVV10", "program": "dft", "known_error": "On molecular and organic crystals with hydrogen in our tests, none with a Hubbard U, it put 14 formation energies 0.1 eV per atom below their measured enthalpies, and made volumes 5% too small, on average. Its competing phases and elements may have used any of our builds. Put on one zero, their energies agreed within 0.13 meV per atom in nine of ten, but about one magnetic run in fifty ended in another state."}, "notes": ["The hull is built from a list of measured and predicted phases of these elements, in the same method. Most of those were relaxed by a learned potential and then loosely by DFT, which in a few left the potential's cell as it was.", "The formation energy leaves out zero-point energy, which matters with so much hydrogen, and in our tests those of compounds rich in N–H bonds lay 0.06 to 0.19 eV per atom below their measured enthalpies.", "The cohesive energy is relative to free atoms, and not to free molecules.", "An organic compound can lie far above the hull and still keep, since its bonds change only over high barriers.", "The groups are judged by their atoms' distances, and leave out bonds to metals.", "A label such as C1 counts that element's sites, in the structure's order.", "The formation energy is relative to graphite, H₂ molecules, O₂ molecules and N₂ molecules.", "Our list of phases has no other structure of this formula, so none was compared.", "In a crystal of molecules, the gap in r²SCAN+rVV10 was typically 35 to 45% narrower than by G₀W₀ in our tests."], "values": {"formation_energy_eV_per_atom": -0.421, "energy_above_hull_meV_per_atom": 106, "cohesive_energy_eV_per_atom": 4.42, "band_gap_eV": 5.15, "gap_is_direct": true, "least_direct_gap_eV": 5.15, "density_g_per_cm3": 1.43, "volume_Å3_per_atom": 8.48, "magnetic_order": "none", "covalent_groups_of_non_metals_per_formula_unit": {"C4H9N3O2": 1}, "dimensions_of_bonding": 0, "is_polar": false, "nearest_neighbours_Å": {"H–N": 1.02, "C–H": 1.09, "C–O": 1.25, "C–N": 1.33}, "neighbours": {"C1": "3 H at 1.09 Å and 1 N at 1.45 Å", "C2": "3 N (1 at 1.33 and 2 at 1.34 Å)", "C3": "2 O at 1.25 and 1.26 Å (126° apart) and 1 C at 1.53 Å", "C4": "2 H at 1.09 Å (106° apart), 1 N at 1.44 Å and 1 C at 1.53 Å (N–C–C 114°)", "H1, H3, H4, H6 and H8": "1 C at 1.09 Å", "H2, H5 and H9": "1 N at 1.02 to 1.03 Å, facing 1 O at 1.83 to 1.96 Å (N–H···O 166 to 173°)", "H7": "1 N at 1.03 Å, facing 1 O at 1.74 Å (N–H···O 175°)", "O1 and O2": "1 C at 1.25 to 1.26 Å", "N1 and N3": "2 H at 1.02 to 1.03 Å (117 to 118° apart) and 1 C at 1.33 to 1.34 Å", "N2": "3 C (1 at 1.34, 1 at 1.44 and 1 at 1.45 Å)"}, "lowest_mixture_of_other_formulas": [{"formula": "NH4CH2O2N", "space_group": "Ibam", "share_of_atoms": 0.611, "formation_energy_eV_per_atom": -0.731, "structure_is_from": "the Materials Project"}, {"formula": "NH3", "space_group": "P2_13", "share_of_atoms": 0.222, "formation_energy_eV_per_atom": -0.365, "structure_is_from": "the Materials Project"}, {"formula": "C", "share_of_atoms": 0.167}], "energy_above_that_mixture_meV_per_atom": 106}, "measured": ["Measured at 298 K: a = 9.845 Å, b = 5.837 Å, c = 11.670 Å and β = 105.72° (Arlin et al., CrystEngComm, 2014; COD 7215663). The relaxed volume is 5.4% smaller. In the measured cell, the relaxed fractional coordinates put every atom but H within 0.16 Å of its measured place, and every H within 0.51 Å. A measured place of H is often rough, above all where it was found with X-rays, which hardly see H and put it too near the atom that it is bonded to.", "Measured: volume 8.97 Å³/atom (298 K, diffraction).", "Measured: volume 8.59 Å³/atom (290 K, diffraction)."], "structure": {"cell": {"a": 9.708, "b": 5.587, "c": 11.72, "beta": 106.21}, "sites": [["C", "4e", 0.1216, 0.1638, 0.0716], ["C", "4e", 0.2489, 0.5182, 0.1598], ["C", "4e", 0.2796, 0.0475, 0.3985], ["C", "4e", 0.3326, 0.1962, 0.5123], ["H", "4e", 0.0255, 0.254, 0.5131], ["H", "4e", 0.043, 0.007, 0.6736], ["H", "4e", 0.1475, 0.0023, 0.0301], ["H", "4e", 0.1014, 0.1143, 0.1556], ["H", "4e", 0.1518, 0.7037, 0.2661], ["H", "4e", 0.3352, 0.1162, 0.9867], ["H", "4e", 0.3559, 0.6831, 0.7322], ["H", "4e", 0.4434, 0.1462, 0.5561], ["H", "4e", 0.4537, 0.6271, 0.164], ["O", "4e", 0.1639, 0.5657, 0.88], ["O", "4e", 0.361, 0.0511, 0.3315], ["N", "4e", 0.1428, 0.5603, 0.2097], ["N", "4e", 0.2439, 0.1772, 0.5925], ["N", "4e", 0.3584, 0.6707, 0.1794]], "relaxed_in": "r²SCAN+rVV10", "before_relaxation": {"source": "a measured one from the Crystallography Open Database", "space_group": "P2_1/c", "cell": {"a": 9.845, "b": 5.837, "c": 11.67, "beta": 105.72}, "sites": [["C", "4e", 0.1162, 0.1737, 0.0681], ["C", "4e", 0.2443, 0.5123, 0.1545], ["C", "4e", 0.2841, 0.0327, 0.3956], ["C", "4e", 0.3246, 0.1892, 0.5048], ["H", "4e", 0.0277, 0.2494, 0.5504], ["H", "4e", 0.0578, 0.0144, 0.6878], ["H", "4e", 0.1199, 0.0689, 0.0066], ["H", "4e", 0.127, 0.0833, 0.1379], ["H", "4e", 0.1506, 0.6843, 0.2533], ["H", "4e", 0.3206, 0.1561, 0.9788], ["H", "4e", 0.3638, 0.7385, 0.7312], ["H", "4e", 0.4207, 0.161, 0.5463], ["H", "4e", 0.4347, 0.6206, 0.1519], ["O", "4e", 0.1639, 0.5591, 0.8694], ["O", "4e", 0.3687, 0.0273, 0.333], ["N", "4e", 0.1404, 0.5629, 0.2043], ["N", "4e", 0.2335, 0.1681, 0.5828], ["N", "4e", 0.3596, 0.6446, 0.1804]]}}, "notes_on_the_results": {"notes": ["DFT reaches this structure both by itself and after a learned potential has taken the relaxation's first steps. No distortion of lower symmetry was looked for, except any that an order of spins or orbitals brings, so the crystal may be unstable against one.", "Its volume ends 5% smaller than in the measured structure from which it began. The calculation leaves out thermal and zero-point expansion.", "The strongest bonds, judged by their lengths, form separate C₄H₉O₂N₃ groups, and the shortest contact between those is H–O at 1.74 Å. Between atoms other than H it is O–N at 2.77 Å.", "No moments survive from a start with parallel spins.", "The band gap is direct, at Γ. The valence bands are as high at a point near k = (0.5, 0.19, 0), to within 0.01 eV. Here k is in the reciprocal axes of the conventional cell."]}, "run_times": {"relaxation_and_ground_state": ["The learned potential PET-MAD, first guess at the structure, which DFT may not use (72 atoms): 22 s on 4 vCPUs (Intel Xeon).", "r²SCAN+rVV10 single point, 2 runs (72 atoms, 18 k-points, spin-polarised): 33 to 43 s each on 4 vCPUs (Intel Xeon 6975P-C).", "r²SCAN+rVV10 relaxation, 3 runs (72 atoms): from 3 s (72 k-points, 2 steps) to 7 s (18 k-points, 14 steps) on one H100 GPU, summing to 15 s.", "r²SCAN+rVV10 relaxation (72 atoms, 12 k-points, 5 steps): 23 s on 4 vCPUs (AMD EPYC 9R45).", "r²SCAN+rVV10 single point with band energies (72 atoms, 18 k-points, bands at 55 k-points): 3 s on one H100 GPU.", "r²SCAN+rVV10 single point with band energies (72 atoms, 18 k-points, bands at 13 k-points): 12 s on 16 vCPUs (Intel Xeon).", "r²SCAN+rVV10 single point with band energies (72 atoms, 18 k-points, bands at 8 k-points): 25 s on 4 vCPUs (Intel Xeon 6975P-C).", "Together these used 13 vCPU-minutes and 19 s of an H100."]}}